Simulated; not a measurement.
{"formula": "SrGa2Si2O8", "space_group": "P2_1/c", "property": "band gap", "method": {"name": "HSE06, without phonons or spin–orbit coupling, but for the values that name the coupling", "program": "dft"}, "caution": "The crystal's structure or ground state is in some doubt; see the notes after the results.", "structure": {"cell": {"a": 8.406, "b": 9.512, "c": 9.01, "beta": 90.72}, "sites": [["Sr", "4e", 0.2484, 0.0865, 0.1113], ["Ga", "4e", 0.0731, 0.6902, 0.0534], ["Ga", "4e", 0.4305, 0.0747, 0.7282], ["Si", "4e", 0.0595, 0.0817, 0.7435], ["Si", "4e", 0.4463, 0.7008, 0.062], ["O", "4e", 0.0115, 0.0689, 0.3098], ["O", "4e", 0.0593, 0.6285, 0.6232], ["O", "4e", 0.0635, 0.1932, 0.6074], ["O", "4e", 0.2365, 0.0741, 0.8197], ["O", "4e", 0.2747, 0.6441, 0.0067], ["O", "4e", 0.4261, 0.1965, 0.5727], ["O", "4e", 0.4382, 0.6363, 0.6193], ["O", "4e", 0.4842, 0.0985, 0.3058]], "relaxed_in": "r²SCAN", "starting_structure": "a calculated one from the Materials Project"}, "values": {"band_gap_eV": 5.97, "gap_type": "direct", "valence_top_at": "Γ", "conduction_bottom_at": "Γ", "least_direct_gap_eV": 5.97, "band_gap_with_spin_orbit_eV": 5.97}, "ground_state": {"method": "r²SCAN", "program": "dft", "energy_above_hull_meV_per_atom": 0, "band_gap_eV": 4.77, "magnetic_order": "none"}, "notes_on_the_results": {"notes": ["Spin–orbit coupling doesn't change the gap in r²SCAN on this structure, and so is taken not to change HSE06's.", "The remaining notes are on the crystal's structure and ground state.", "Learned potentials relaxed some other structures of this formula and put them higher, and DFT didn't calculate them, so one may still be lower."], "on_the_method": {"known_error": "In our tests on crystals other than halides to which it gave 4 to 6 eV, HSE06 missed 14 measured band gaps by 0.4 eV on average, nearly always too narrow, and 28 edges of absorption by as much, either way."}}, "run_times": {"this_property": ["HSE06 single point with band energies (52 atoms, 8 k-points, bands at 4 k-points): 45 s on 32 vCPUs (AMD EPYC).", "r²SCAN+SOC single point with band energies (52 atoms, 16 k-points, with a search for the band edges over many further k-points): 72 s on 16 vCPUs (AMD EPYC).", "Together these used 43 vCPU-minutes.", "Of these, the runs added for a study of the band edges with spin–orbit coupling (methods run: r²SCAN+SOC) used 19 vCPU-minutes.", "A calculation may also rest on runs that weren't added for it."]}}